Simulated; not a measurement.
{"formula": "MoNiPt", "space_group": "Imm2", "property": "plasma frequency and Fermi velocity", "method": {"name": "r²SCAN", "program": "The DFT code and BoltzTraP2 26.3.1", "known_error": "In our tests on 28 metals, its plasma frequencies missed the measured ones by 13% in the median and were mostly too high, most of all in the magnets Fe and FeSn, at 1.7 and 2.6 times the measured."}, "notes": ["BoltzTraP2 interpolated the bands from 711 irreducible k-points. The sums over the Fermi surface are at 300 K, without spin–orbit coupling. The plasma frequency is Drude's, unscreened. All electrons are taken to have one mean free path λ, which isn't calculated. Correlations that make electrons heavier are left out."], "values": {"plasma_frequency_eV": 5.3, "rms_fermi_velocity_1e5_m_per_s": 4.76, "resistivity_times_mean_free_path_1e-16_ohm_m2": 9.04, "lowest_plasma_frequency_eV": 3.82, "highest_plasma_frequency_eV": 6.82, "resistivity_times_mean_free_path_along_best_axis_1e-16_ohm_m2": 5.82, "resistivity_times_mean_free_path_along_worst_axis_1e-16_ohm_m2": 16.9}, "structure": {"cell": {"a": 2.709, "b": 3.772, "c": 8.024}, "sites": [["Mo", "2a", 0, 0, 0], ["Ni", "2a", 0, 0, 0.3421], ["Pt", "2a", 0, 0, 0.6735]], "relaxed_in": "r²SCAN", "starting_structure": "a calculated one from the Alexandria database"}, "ground_state": {"method": "r²SCAN", "program": "dft", "energy_above_hull_meV_per_atom": 10, "magnetic_order": "none"}, "notes_on_the_results": {"notes": ["The plasma frequency is 6.82 eV along a, 4.81 along b and 3.82 along c, with a root mean square of 5.30. On their own k-mesh, these sums have 0.65 states per eV and atom at the Fermi level.", "The resistivity times λ is 5.82 × 10⁻¹⁶ Ω m² along a, 9.92 along b and 16.9 along c, with a harmonic mean of 9.04."]}, "run_times": {"this_property": ["r²SCAN single point with band energies, 3 runs (3 atoms, 1,125 k-points): from 10 s (bands at 320 k-points) to 13 s (bands at 711 k-points) on 4 vCPUs (AMD EPYC), summing to 36 s.", "BoltzTraP2, band interpolation and Boltzmann transport, 2 runs (3 atoms, 5 bands): 13 s (290 irreducible k-points) and 17 s (711 irreducible k-points) on 4 vCPUs (AMD EPYC).", "Together these used 4.4 vCPU-minutes."]}}